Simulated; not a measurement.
{"formula": "C9H11Cd2NO13", "space_group": "P-1", "property": "surface energy and band edges", "of": {"face": "(0 0 1)", "termination": "H, with 2 H (out of H2O) at 0.54 Å, half a plane of H at 0.69 Å, O (out of H2O) at 0.96 Å, O at 1.16 Å, HO at 1.36 Å and Cd at 1.75 Å beneath it as cut"}, "method": {"name": "r²SCAN+rVV10 on a slab, with HSE06 for the band edges that are marked so", "program": "dft", "known_error": "In our tests on ten faces, ionisation energies were on average 0.4 eV off in HSE06 and 0.8 in r²SCAN, and up to 1.1 and 1.7 too low (MgO), and seven faces' affinities 0.3 and 0.4 eV off on average, and up to 0.9 and 1.2; the surface energy is untested."}, "notes": ["The cut isn't flat, but goes round some atoms.", "The cut breaks 3.1 Cd–O (2.37 Å) bonds per nm², besides 12.5 H···O (1.69 to 1.88 Å) hydrogen bonds, for the two new faces together.", "The slab is bare and stoichiometric. A learned potential (PET-OMat) chose its cut and starting positions, from which r²SCAN+rVV10 relaxed it, with its middle held. A reconstruction may have been missed.", "The remaining notes are on the crystal's structure and ground state.", "The gap in r²SCAN+rVV10 is typically 20 to 30% too narrow, by our tests."], "caution": "Some of these results are doubtful; see the notes after them.", "structure": {"cell": {"a": 8.226, "b": 8.444, "c": 11.397, "alpha": 89.91, "beta": 69.97, "gamma": 67.08}, "sites": [["N", "2i", 0.238, 0.4476, 0.0107], ["H", "2i", 0.0182, 0.2031, 0.5582], ["H", "2i", 0.0043, 0.2875, 0.4311], ["H", "2i", 0.0321, 0.0349, 0.7181], ["H", "2i", 0.1643, 0.1334, 0.682], ["H", "2i", 0.2143, 0.8496, 0.8477], ["H", "2i", 0.2107, 0.3183, 0.5037], ["H", "2i", 0.2838, 0.9035, 0.5177], ["H", "2i", 0.3846, 0.8926, 0.3705], ["H", "2i", 0.4109, 0.2546, 0.5181], ["H", "2i", 0.4097, 0.1403, 0.3154], ["H", "2i", 0.4575, 0.0095, 0.8007], ["Cd", "2i", 0.2666, 0.1987, 0.1115], ["Cd", "2i", 0.353, 0.5576, 0.4034], ["C", "2i", 0.1838, 0.6125, 0.7129], ["C", "2i", 0.2075, 0.5976, 0.8376], ["C", "2i", 0.2124, 0.2937, 0.8444], ["C", "2i", 0.2156, 0.4539, 0.9005], ["C", "2i", 0.2221, 0.7353, 0.8931], ["C", "2i", 0.2455, 0.7268, 0.0083], ["C", "2i", 0.2565, 0.5773, 0.063], ["C", "2i", 0.2599, 0.8784, 0.0643], ["C", "2i", 0.3019, 0.5493, 0.1795], ["O", "2i", 0.0219, 0.6882, 0.4781], ["O", "2i", 0.0199, 0.6735, 0.7115], ["O", "2i", 0.113, 0.9961, 0.1429], ["O", "2i", 0.1239, 0.0556, 0.6446], ["O", "2i", 0.2023, 0.2952, 0.7372], ["O", "2i", 0.2268, 0.1694, 0.9075], ["O", "2i", 0.312, 0.4119, 0.225], ["O", "2i", 0.345, 0.2932, 0.4589], ["O", "2i", 0.333, 0.6661, 0.2249], ["O", "2i", 0.3338, 0.5765, 0.6156], ["O", "2i", 0.3792, 0.8229, 0.4395], ["O", "2i", 0.4107, 0.0524, 0.2588], ["O", "2i", 0.4148, 0.8925, 0.0201]], "relaxed_in": "r²SCAN+rVV10", "starting_structure": "a measured one from the Crystallography Open Database", "slab": {"atoms": 144, "thickness_A": 21.2, "surface_cell": {"a": 8.23, "b": 8.44, "gamma": 67.1}}}, "values": {"surface_energy_J_per_m2": 0.49, "ionisation_energy_eV": 6.8, "electron_affinity_eV": 3.52, "ionisation_energy_hse06_eV": 7.47, "electron_affinity_hse06_eV": 3.13, "gap_at_face_eV": 3.28, "tensile_surface_stress_averaged_over_directions_N_per_m": -0.1, "outer_atoms_move_out_from_slab_middle_A": {"H": -0.29}}, "ground_state": {"method": "r²SCAN+rVV10", "program": "dft", "energy_above_hull_meV_per_atom": 102, "magnetic_order": "none"}, "notes_on_the_results": {"notes": ["Relaxing moves H atoms by up to 1.6 Å, so the values are of a face that has rearranged, and may no longer end as it was cut.", "Another cut of this face gives 0.42 J/m²."]}, "run_times": {"this_property": ["The learned potential PET-OMat, first guess at the structure, which DFT may not use (72 atoms): 34 s on 4 vCPUs (AMD EPYC).", "The learned potential PET-OMat, screening and relaxations of candidate slabs, 5 runs: from 8 s (at most 128 atoms) to 19 min (at most 200 atoms, 8 faces) on 16 vCPUs, summing to 36 min.", "r²SCAN+rVV10 relaxation in a fixed cell, 8 runs (4 k-points, cell with vacuum): from 40 s (72 atoms, 10 steps) to 2.9 min (216 atoms, 10 steps) on 16 vCPUs (Intel Xeon), summing to 13 min.", "r²SCAN+rVV10 single point, 15 runs: from 10 s (72 atoms, 3×3×3 k-mesh) to 1.8 min (216 atoms, 6 k-points, cell with vacuum) on 16 vCPUs (Intel Xeon), summing to 9.9 min.", "r²SCAN+rVV10 single point with band energies, 5 runs: from 14 s (72 atoms, 12 k-points, bands at 1 k-point) to 3.9 min (216 atoms, 6 k-points, bands at 17 k-points, cell with vacuum) on 16 vCPUs (Intel Xeon), summing to 10 min.", "HSE06 single point with band energies (72 atoms, 12 k-points, bands at 5 k-points): 60 s on 32 vCPUs (Intel Xeon).", "HSE06 single point, 4 runs (4 k-points, cell with vacuum): from 50 s (72 atoms) to 3.9 min (144 atoms) on 16 vCPUs (Intel Xeon), summing to 9.9 min.", "Together these used 22 vCPU-hours.", "These runs were for 4 cuts of its faces together."]}}